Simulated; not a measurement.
{"formula": "Na2ZnSiO4", "space_group": "Pna2_1", "property": "refractive index and optical absorption", "method": {"name": "r²SCAN by independent particles, moved to HSE06's gap, without excitons, local fields, phonons or spin–orbit coupling", "program": "dft", "known_error": "In our tests on 54 crystals with direct gaps over 1.2 eV, it missed the refractive index measured below the gap by 3% on average, while Abbe numbers were about a quarter too high, and absorption near the edge was often only half the measured."}, "notes": ["The remaining notes are on the crystal's structure and ground state.", "The gap in r²SCAN is typically 20 to 30% too narrow, by our tests."], "values": {"refractive_index_at_long_wavelengths": 1.59, "electronic_permittivity": 2.52, "refractive_index_at_589_nm": 1.6, "refractive_index_at_589_nm_by_polarisation": {"along a": 1.61, "along b": 1.6, "along c": 1.6}, "birefringence_at_long_wavelengths": 0.006, "birefringence_at_589_nm": 0.006, "abbe_number": 54, "onset_of_direct_absorption_at_1_per_μm_eV": 5.62, "onset_above_band_gap_eV": 0.55, "onset_of_direct_absorption_at_10_per_μm_eV": 6.26, "direct_absorption_at_589_nm_per_μm": 0, "efficiency_of_an_ideal_solar_cell_0.5_μm_thick_by_direct_absorption_percent": 0.0}, "structure": {"cell": {"a": 10.816, "b": 5.229, "c": 7.087}, "sites": [["Na", "4a", 0.0921, 0.2525, 0], ["Na", "4a", 0.1571, 0.7883, 0.2468], ["Zn", "4a", 0.1564, 0.7982, 0.7493], ["Si", "4a", 0.094, 0.3034, 0.498], ["O", "4a", 0.0533, 0.7623, 0.9727], ["O", "4a", 0.1094, 0.6132, 0.5248], ["O", "4a", 0.1455, 0.1649, 0.689], ["O", "4a", 0.1694, 0.2196, 0.3067]], "relaxed_in": "r²SCAN", "starting_structure": "a calculated one from the Materials Project"}, "ground_state": {"method": "r²SCAN", "program": "dft", "energy_above_hull_meV_per_atom": 0, "magnetic_order": "none"}, "notes_on_the_results": {"notes": ["Every transition is moved up by 1.23 eV, which makes the least direct gap 5.08 eV, as in HSE06. That is also its band gap, to within 0.02 eV.", "The transition across r²SCAN's least direct gap, at Γ, is forbidden or nearly so: its Kane energy 2|p|²/m is under 0.01 eV. The first transition at that point whose mean Kane energy is 1 eV or more lies 0.58 eV higher.", "Direct absorption that is under 1 per μm, but can still matter in a thick piece, begins at the least direct gap of 5.08 eV.", "The polarisations' onsets lie close together: their spread, from where one reaches 1 per μm to where all do, is 0.05 eV.", "The onsets share the error of HSE06's gap. In our tests on crystals other than halides to which it gave 4 to 6 eV, HSE06 missed 14 measured band gaps by 0.4 eV on average, nearly always too narrow, and 28 edges of absorption by as much, either way."]}, "run_times": {"this_property": ["HSE06 single point with band energies (32 atoms, 18 k-points, bands at 7 k-points): 41 s on 16 vCPUs (AMD EPYC).", "r²SCAN single point with independent-particle optics (32 atoms, 48 k-points, 24-point k-mesh for the optics, 205 bands, k·p interpolation between the k-points): 1.8 min on 4 vCPUs (AMD EPYC).", "r²SCAN single point with independent-particle optics (32 atoms, 48 k-points, 1 k-point for the optics, 53 empty bands): 47 s on 4 vCPUs (AMD EPYC).", "Together these used 21 vCPU-minutes."]}}